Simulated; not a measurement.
{"formula": "Fe2SbSe3", "space_group": "Pm", "property": "Bader charges", "method": {"name": "r²SCAN, with Bader's analysis of the density", "program": "our DFT code", "known_error": "In our tests on over 100 crystals, our DFT code's and VASP's mean charges of an element differed by 0.01 e in the median, and by about 0.3 e at most, in perchlorates, where our DFT code's match a calculation with all the electrons."}, "notes": ["Sites are numbered by element in the order of the structure's list, and are given only where an element's atoms differ by 0.05 e or more.", "A Bader charge is not an oxidation state: in a salt it's usually smaller, and in an alloy it also counts how the atoms share the space.", "Our own script averages the atoms' charges, and gives any maximum of the density on a bond between two like atoms of a non-metal or metalloid to those atoms.", "Electrons between the atoms, as in an electride, count as an atom's unless the density has a maximum there.", "The values leave out spin–orbit coupling.", "The remaining notes are on the crystal's structure and ground state.", "A non-collinear magnetic order, of which none was calculated, may be lower.", "Without a U, r²SCAN can turn an insulating sulfide or selenide with moments into a metal, as r²SCAN did GaV₄S₈ in our tests, though most such metals had no gap in HSE06 either.", "r²SCAN can give a metal moments that are too large, or that the real one lacks, and can choose the wrong order."], "structure": {"cell": {"a": 5.356, "b": 3.63, "c": 6.289, "beta": 95.91}, "sites": [["Fe", "1a", 0, 0, 0], ["Fe", "1b", 0.472, 0.5, 0.5227], ["Sb", "1a", 0.7888, 0, 0.3729], ["Se", "1a", 0.198, 0, 0.6468], ["Se", "1b", 0.267, 0.5, 0.1609], ["Se", "1b", 0.713, 0.5, 0.8631]], "relaxed_in": "r²SCAN", "starting_structure": "a calculated one from the Open Quantum Materials Database"}, "values": {"mean_charges_e": {"Fe": 0.79, "Sb": 0.31, "Se": -0.63}, "charges_of_unlike_sites_e": {"Fe1": 0.86, "Fe2": 0.72, "Se1": -0.66, "Se2": -0.63, "Se3": -0.6}, "mean_basin_volumes_Å3": {"Fe": 11.5, "Sb": 25.2, "Se": 24.5}}, "ground_state": {"method": "r²SCAN", "program": "our DFT code", "energy_above_hull_meV_per_atom": 157, "magnetic_order": "antiferromagnetic"}, "run_times": {"this_property": ["Our DFT code, r²SCAN single point with Bader charges (12 atoms, 378 k-points, spin-polarised): 1.7 min on 16 vCPUs (AMD EPYC)."]}}